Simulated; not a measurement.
{"formula": "CdInSbS", "space_group": "R3m", "property": "Seebeck coefficient against doping and temperature", "of": {"carriers": "electrons"}, "method": {"name": "Boltzmann equation at a constant relaxation time, on HSE06's bands with spin–orbit coupling, as our own script fitted them to its levels and r²SCAN's", "program": "The DFT code and BoltzTraP2 26.3.1", "known_error": "In our tests on five undoped semimetals at 300 K, it had the wrong sign in two, and missed the measured coefficients by 8 to 79 μV/K, while it gave another, Fe₂VAl, a false gap of about 1 eV. In later tests with the DFT code on ScAs and WSi₂, whose bands overlap by over 1 eV, it had the right signs, and missed their small coefficients by up to 7 μV/K. In our tests on 16 doped crystals with gaps under 1 eV in r²SCAN, it missed 66 measured coefficients by 20 μV/K in the median, and nine in ten by under 70."}, "notes": ["BoltzTraP2 interpolated the bands from 149 k-points that symmetry leaves distinct, and misses further points near the edges by about 1 meV.", "Each mass is that of one parabolic band with as many electrons and the same conductivity or Seebeck coefficient. Those are of the electrons alone, and count the undoped crystal's own among them.", "The values without an axis are for grains of all orientations side by side.", "While one sign of carrier conducts, the coefficient depends on how the relaxation time changes with energy, and not on its length. The second set of values has scattering in proportion to the density of states, which in doped crystals missed measurements by more, nearly always falling short, and sometimes had the wrong sign.", "Doping only moves the Fermi level in the static crystal's bands, which is crude at 10²¹ per cm³. Phonon drag and polarons are left out, and whether the crystal can be so doped or so heated isn't calculated."], "caution": "Some of these results are doubtful; see the notes after them.", "structure": {"cell": {"a": 4.421, "c": 21.256}, "sites": [["Cd", "3a", 0, 0, 0], ["In", "3a", 0, 0, 0.4879], ["Sb", "3a", 0, 0, 0.869], ["S", "3a", 0, 0, 0.3689]], "relaxed_in": "r²SCAN+rVV10", "starting_structure": "a guess, made by putting other elements into a structure that a learned potential had relaxed, and scaling its cell"}, "values": {"net_doping_per_cm3": [1e+18, 1e+19, 1e+20, 1e+21], "seebeck_coefficient_microvolt_per_K": {"300 K": [-100, -70, -26, null], "600 K": [-17, -110, -53, null], "900 K": [-12, -81, -78, null]}, "seebeck_coefficient_with_scattering_by_density_of_states_microvolt_per_K": {"300 K": [-98, -14, -6, null], "600 K": [-77, -49, -15, null], "900 K": [-70, -64, -24, null]}, "seebeck_coefficient_by_axis_microvolt_per_K": {"a": {"300 K": [-75, -62, -26, null], "600 K": [38, -89, -53, null], "900 K": [49, -36, -79, null]}, "c": {"300 K": [-183, -87, -26, null], "600 K": [-204, -151, -53, null], "900 K": [-205, -180, -78, null]}}, "conductivity_over_relaxation_time_1e18_per_ohm_m_s": {"300 K": [0.38, 1.8, 11, null], "600 K": [1.1, 1.9, 11, null], "900 K": [2.2, 2.5, 11, null]}, "conductivity_over_relaxation_time_by_axis_1e18_per_ohm_m_s": {"a": {"300 K": [0.43, 1.8, 10, null], "600 K": [1.3, 1.8, 10, null], "900 K": [2.5, 2.6, 9.9, null]}, "c": {"300 K": [0.26, 1.9, 14, null], "600 K": [0.73, 1.9, 13, null], "900 K": [1.5, 2.4, 13, null]}}, "undoped_seebeck_coefficient_microvolt_per_K": {"300 K": 7, "600 K": 9, "900 K": -2}, "undoped_seebeck_coefficient_with_scattering_by_density_of_states_microvolt_per_K": {"300 K": -115, "600 K": -79, "900 K": -70}, "undoped_seebeck_coefficient_by_axis_microvolt_per_K": {"a": {"300 K": 49, "600 K": 65, "900 K": 59}, "c": {"300 K": -205, "600 K": -210, "900 K": -208}}, "undoped_conductivity_over_relaxation_time_1e18_per_ohm_m_s": {"300 K": 0.28, "600 K": 1.1, "900 K": 2.1}, "undoped_conductivity_over_relaxation_time_by_axis_1e18_per_ohm_m_s": {"a": {"300 K": 0.35, "600 K": 1.3, "900 K": 2.5}, "c": {"300 K": 0.14, "600 K": 0.64, "900 K": 1.5}}, "undoped_carriers_of_each_sign_per_cm3": {"300 K": 6.2e+17, "600 K": 3.3e+18, "900 K": 8.4e+18}, "fermi_level_above_the_conduction_band_bottom_eV": {"300 K": [0.03, 0.15, 0.45, null], "600 K": [0.05, 0.13, 0.44, null], "900 K": [0.07, 0.12, 0.43, null]}, "conductivity_mass_in_electron_masses": {"300 K": [0.11, 0.15, 0.25, null], "600 K": [0.14, 0.17, 0.25, null], "900 K": [0.18, 0.19, 0.26, null]}, "seebeck_mass_in_electron_masses": {"300 K": [0.086, 0.11, 0.19, null], "600 K": [0.11, 0.13, 0.19, null], "900 K": [0.14, 0.15, 0.2, null]}, "highest_power_factor_over_relaxation_time_1e10_W_per_m_K2_s": {"300 K": 1.0, "600 K": 3.5, "900 K": 6.8}, "doping_at_that_power_factor_per_cm3": {"300 K": 3e+19, "600 K": 4e+19, "900 K": 8e+19}, "seebeck_coefficient_at_that_power_factor_microvolt_per_K": {"300 K": -50, "600 K": -83, "900 K": -88}, "with_a_coefficient_of_at_least_100_microvolt_per_K": {"highest_power_factor_over_relaxation_time_1e10_W_per_m_K2_s": {"300 K": 0.87, "600 K": 3.3, "900 K": 6.6}, "doping_at_that_power_factor_per_cm3": {"300 K": 4e+18, "600 K": 2e+19, "900 K": 5e+19}, "seebeck_coefficient_at_that_power_factor_microvolt_per_K": {"300 K": -101, "600 K": -101, "900 K": -101}}, "gap_of_these_bands_eV": 0.04}, "ground_state": {"method": "r²SCAN+rVV10", "program": "dft", "energy_above_hull_meV_per_atom": 70, "magnetic_order": "none"}, "notes_on_the_results": {"notes": ["The bands are r²SCAN's, corrected by a fit to HSE06's own levels at 75 k-points. Near the edges the fit misses a point that is left out of it by about 14 meV, on average.", "The bands have a gap of 0.04 eV, against a gap of 0.01 eV in r²SCAN with spin–orbit coupling. A narrow gap or an overlap can change much with the method, and these results with it.", "Within 0.3 eV of their bottom, the conduction bands have minima at Γ (one valley).", "If the real crystal has a gap, even HSE06 may leave it too narrow or closed, since the structure was relaxed without one, which can move the bonds that set it.", "The undoped crystal's own electrons and holes change the coefficient by 10 μV/K or more up to 10¹⁸ per cm³ at 300 K, up to 10¹⁹ at 600 K and up to 10¹⁹ at 900 K, and the second set's often at heavier doping and lower temperature too. Those values hang on the gap, and on giving electrons and holes the same relaxation time.", "The undoped values hang on the gap, and the coefficient above all on the assumption that electrons and holes have the same relaxation time. At 300 and 600 K the two sets disagree even in its sign, so the bands alone don't settle it.", "A null Seebeck coefficient at one doping is where the Fermi level would lie over 0.5 eV beyond the gap, which wasn't calculated.", "The highest power factor is sought among the dopings of 10¹⁷ to 10²¹ per cm³ that give the coefficient the carriers' own sign, and leave the Fermi level within 0.5 eV of the gap. At 300, 600 and 900 K its coefficient is under 100 μV/K in size, so the carriers' own conduction of heat would leave a poor thermoelectric.", "The remaining notes are on the crystal's structure and ground state.", "The ground state's bands, in r²SCAN+rVV10, touch or overlap only slightly, and that functional can close a real gap."]}, "run_times": {"this_property": ["r²SCAN single point, 2 runs (4 atoms): 6 s (108 k-points) and 28 s (2,048 k-points) on 4 vCPUs (AMD EPYC).", "r²SCAN single point with band energies, 2 runs (4 atoms, 392 k-points): 9 s (bands at 3 k-points) and 20 s (bands at 213 k-points) on 4 vCPUs (AMD EPYC).", "r²SCAN single point with band energies (4 atoms, 392 k-points, bands at 663 k-points): 11 s on 16 vCPUs (AMD EPYC).", "r²SCAN+SOC single point with band energies, 7 runs (4 atoms, 500 k-points): from 9 s (bands at 10 k-points) to 12 s (bands at 42 k-points) on 16 vCPUs (AMD EPYC), summing to 73 s.", "Gaussian-process model of a hybrid's correction to the bands, 4 runs: 2 s each on 4 vCPUs (AMD EPYC), summing to 8 s.", "HSE06+SOC single point with band energies, 3 runs (4 atoms, 64 k-points, light settings): from 77 s (bands at 20 k-points) to 2.0 min (bands at 25 k-points) on 16 vCPUs (AMD EPYC), summing to 4.8 min.", "BoltzTraP2, band interpolation and Boltzmann transport (4 atoms, 6 bands, 149 irreducible k-points): 10 s on 4 vCPUs (AMD EPYC).", "BoltzTraP2, band interpolation and search for valleys (4 atoms, 6 bands, 149 irreducible k-points): 10 s on 4 vCPUs (AMD EPYC).", "Together these used 1.7 vCPU-hours."]}}